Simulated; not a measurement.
{"property": "core-level binding energies and their shifts (XPS)", "surface": "amorphous SiO₂ with 4.1 OH per nm²", "species": "What this step leaves on the surface.", "step": "Later ligand exchange, on amorphous SiO₂ with 4.1 OH per nm²: first GeCl₄ binds at O–H and loses Cl as HCl; and in this step the grafted group loses Cl as HCl to another O–H", "equation": "O–H* + O–GeCl₃* → (O)₂GeCl₂* + HCl", "notation": "A star marks what is bound to the surface. The atoms before a grafted atom count the surface's hydrogens that its ligands have taken, and it may be bonded to more.", "molecules": ["GeCl₄, germanium tetrachloride", "HCl, hydrogen chloride"], "structure_from": "r²SCAN+rVV10 in our DFT code relaxed it, after a search with a learned potential. In that functional the step's energy is +0.58 eV, where a negative one is downhill. That doesn't show that the step occurs, and the product may have lower forms.", "series": ["Core levels after a step on amorphous SiO₂ with 4.1 OH per nm²: first MCl₄ binds at O–H and loses Cl as HCl; and in this step the grafted group loses Cl as HCl to another O–H, changing the central atom M", "Core levels after a step on amorphous SiO₂ with 4.1 OH per nm²: first GeL₄ binds at O–H and loses L as HL; and in this step the grafted group loses L as HL to another O–H, changing the ligand L"], "slab": "The slab was cut from a glass that the learned potential PET-MAD-S 1.6 quenched from the melt, and that r²SCAN+rVV10 relaxed to zero stress. Its lower part is held, and the cut bonds there are capped with H or OH. That potential chose which silanols to condense, and annealed the top, and r²SCAN+rVV10 then chose among several forms. Here its cell has 60 O, 29 Si, 10 H, Ge and 2 Cl in all, on 1.45 nm², which makes 0.69 of the added species per nm². This is one patch of 1.5 nm² of one glass, whose sites differ from each other and from other patches'. It has strained small rings, and hollows about 5 Å deep. The clean face is metastable, as a rearranged form of a slab of 101 atoms lies about 1.6 eV lower in r²SCAN+rVV10.", "definition": "A binding energy is the energy that takes one electron out of that atom's core shell, with the other electrons relaxed and the nuclei held, as in the main line of an X-ray photoelectron spectrum (XPS). It counts from the clean face's vacuum level, with the substrate's own lines held where they are on the clean face, as spectra are aligned in practice. A measured spectrum counts from the sample's Fermi level, and so lies several eV lower, so it's the distances between the lines here, the substrate's included, that compare with one. A shift is this line less the other, so that a positive one is a higher binding energy. Its initial-state part is the change in the depth of the shell's Kohn–Sham level without a hole, and its final-state part is the rest, which is negative where the hole is better screened. Satellites, multiplets and vibrations are left out.", "method": "Plane-wave PAW DFT in VASP 6.6.1, in r²SCAN, HSE06 and PBEsol, all on that one structure, with a cutoff of 450 eV, real-space projectors, Gaussian smearing of 0.05 eV, the Γ point, and the Coulomb kernel cut off across the vacuum. The PAW files are O, Si_GW, H, Ge_d and Cl_GW. Each energy is the difference of two self-consistent total energies, with and without the hole (ΔSCF). The hole is spherical and has no spin, and the rest of the core is frozen. The runs have no spin. The electron leaves the slab. Our own classical correction turns the thin slab, with a hole in every cell, into a thick solid with one hole. It treats the hole as a charge in a layered dielectric (after Komsa and Pasquarello, Phys. Rev. Lett. 110, 095505, 2013), whose permittivity is the slab's own answer to a field in r²SCAN. With a hole the bands' fillings are held, with few or no empty bands, so VASP's warnings of too few bands and of their order are expected. The energy is minimised until a step gains under 3 meV, or for at most 16 steps (twice, if those still gain over 30), in PBEsol from the ground state's orbitals, and then in each other functional from the last one's. That aims at the state which grows out of the ground state, though where the hole pulls an empty level down, electrons can drift into it. Ge's 3d shell is in the valence, so a hole in its 3p shell stands in for one in 3d. Charges are Bader's, from critic2, and count the hole's own. They're only a rough guide to a shift, since a hole makes its atom's basin swell, and the border between two atoms of one element moves easily. So a species' gain of Bader electrons overstates what the hole draws from the slab, most of all where its atom is bonded to the surface. A bond here is a distance within about 0.4 Å of the sum of two covalent radii.", "scale": "The calculation gives only differences, so each functional is made to match one measured line of each element, which no shift depends on: Ge 3d5/2 at 36.85 eV in GeH4 gas (our estimate from the unresolved doublet's 36.9 eV in Perry and Jolly, 1973, on a later calibration); Cl 2p3/2 at 207.39 eV in HCl gas (as given by Beach, 1985); O 1s at 539.9 eV in H2O gas (as given by Ozaki et al., 2016); Si 2p3/2 at 107.1 eV in SiH4 gas (our estimate from the 107.3 eV that Ozaki et al., 2016 give for Si 2p, which we take for the doublet's centre).", "known_errors": "Our lab check was on OH, water and small molecules on oxides, half of them on TiO₂. r²SCAN missed 14 measured shifts between two lines of one element in one sample by 0.30 eV on average, or 11% of their mean size (HSE06 by 0.31 eV and PBEsol by 0.29 eV), and by 1.1 at most, and had the right sign in 14 of the 14 of 0.2 eV or more. It missed 4 distances between lines of unlike elements by 0.34 eV on average, or 0.16% (HSE06 by 0.26 eV and PBEsol by 0.53 eV), and by 0.5 at most. That met our own marks. It had no case like this one, with such a species on this sort of substrate, so these values' errors may be larger. On the molecules by which we chose the PAW files, r²SCAN's shifts differed on average from those of all-electron PySCF, whose whole core relaxes, by 0.04 eV for Ge (1%; 5 molecules; 0.10 eV in the final-state part alone), 0.09 eV for Cl (3%; 7 molecules; 0.03 eV in the final-state part alone), 0.03 eV for O (2%; 8 molecules; 0.05 eV in the final-state part alone) and 0.18 eV for Si (7%; 6 molecules; 0.11 eV in the final-state part alone). In tests on a few insulators and semiconductors, a line moved by 0.03 eV on average and 0.16 at most with the holes twice as far apart, at the same coverage (21 holes, in PBEsol); by 0.03 eV on average and 0.10 at most with a thicker slab (9 holes, in PBEsol); by 0.01 eV on average and 0.08 at most with a finer k-mesh (15 holes, in PBEsol); by 0.03 eV on average and 0.13 at most with a cutoff of 600 eV and exact projectors (9 holes, in r²SCAN). Between our thin slabs of one compound, the distance of the substrate's own lines from each other varies by up to about 0.4 eV (0.7 in SrTiO₃). No shift of a surface species from a free molecule was checked against measurements, and such a one also has the error of the face's vacuum level. The lines are for this coverage, and include the field of the species in the other cells. In three PBEsol tests outside metals, a quarter of the coverage moved a line by 0.14 to 0.37 eV, or 14 to 27% of the species' change to the vacuum level. A line also depends on its structure: bonds 0.02 Å shorter moved one molecule's Hf 4f by 0.22 eV.", "substrate": {"about": "Its own lines are of a hole on one atom near the clean slab's middle, which is only 5 Å under its outermost atoms, moved by their initial-state shifts to the mean of that element's atoms there.", "binding_energy_eV": {"Si 2p3/2": {"r²SCAN": 108.86, "HSE06": 108.91, "PBEsol": 108.59}, "O 1s": {"r²SCAN": 538.2, "HSE06": 538.17, "PBEsol": 538.16}}, "standard_deviation_of_those_atoms'_levels_in_r²SCAN_eV": {"Si": 0.18, "O": 0.16}, "electronic_permittivity_in_the_slab's_middle_in_r²SCAN": 2.3, "change_of_the_vacuum_level_from_the_clean_face's_in_r²SCAN_eV": 0.09}, "lines": [{"line": "Ge 3d5/2", "atom": "Ge1", "which_is": "Ge in Cl2Ge, bonded to 2 Cl, and to 2 O of the surface", "atoms_like_it_with_itself": 1, "bond_lengths_ang": {"Cl": [2.1, 2.11], "surface O": [1.74, 1.75]}, "height_over_the_clean_face's_outermost_heavy_atom_ang": 0.2, "binding_energy_eV": {"r²SCAN": 38.57, "HSE06": 38.7, "PBEsol": 38.4}, "shifts": [{"from": "free GeCl4's Ge bonded to 4 Cl", "eV": {"r²SCAN": -0.85, "HSE06": -0.83, "PBEsol": -0.86}, "initial-state_part_in_r²SCAN_eV": -0.37, "final-state_part_in_r²SCAN_eV": -0.48}], "in_r²SCAN": {"bader_charge_without_and_with_the_hole_e": [2.24, 2.42], "species'_gain_of_bader_electrons_with_the_hole": 0.33, "correction_for_the_hole's_images_already_included_eV": 2.39}}, {"line": "Cl 2p3/2", "atom": "Cl2", "which_is": "Cl in Cl2Ge, bonded to Ge", "atoms_like_it_with_itself": 2, "bond_lengths_ang": {"Ge": [2.11]}, "height_over_the_clean_face's_outermost_heavy_atom_ang": -0.7, "binding_energy_eV": {"r²SCAN": 205.84, "HSE06": 205.88, "PBEsol": 205.78}, "shifts": [{"from": "free GeCl4's Cl bonded to Ge", "eV": {"r²SCAN": -0.68, "HSE06": -0.66, "PBEsol": -0.73}, "initial-state_part_in_r²SCAN_eV": -0.06, "final-state_part_in_r²SCAN_eV": -0.62}], "in_r²SCAN": {"bader_charge_without_and_with_the_hole_e": [-0.48, 0.17], "species'_gain_of_bader_electrons_with_the_hole": 0.21, "correction_for_the_hole's_images_already_included_eV": 2.34}}, {"line": "O 1s", "atom": "O3", "which_is": "surface O bonded to Si, and to Ge of the species", "atoms_like_it_with_itself": 2, "bond_lengths_ang": {"Si": [1.61], "species Ge": [1.74]}, "height_over_the_clean_face's_outermost_heavy_atom_ang": 0.0, "binding_energy_eV": {"r²SCAN": 538.09, "HSE06": 538.1, "PBEsol": 538.11}, "shifts": [{"from": "the substrate's own line", "eV": {"r²SCAN": -0.12, "HSE06": -0.07, "PBEsol": -0.06}, "initial-state_part_in_r²SCAN_eV": 0.11, "final-state_part_in_r²SCAN_eV": -0.23}], "in_r²SCAN": {"bader_charge_without_and_with_the_hole_e": [-1.43, -0.81], "range_of_the_like_atoms'_initial-state_shifts_from_this_one_eV": [0.0, 0.07], "correction_for_the_hole's_images_already_included_eV": 2.33}}], "agreement_of_the_functionals": {"shifts_whose_sign_they_agree_on": 2, "shifts_whose_sign_they_disagree_on": 0, "other_shifts_within_0.1_eV_of_zero_in_one_or_more": 1, "their_mean_span": "0.05 eV, or 10% of the shifts' mean size"}, "clean_face's_top_atoms'_binding_energies_in_r²SCAN_eV": ["O bonded to H and Si, 0.0 Å deep: 537.80", "O bonded to H and Si, 0.4 Å deep: 538.92", "O bonded to 2 Si, 2.8 Å deep: 538.15"], "structure": {"about": "In Å, with z along the outward normal. The atoms with lines are numbered, and the rest of the species and the slab's nearest atoms follow.", "cell_ang": [[12.048, 0.0, 0.0], [-0.184, 12.041, 0.0], [0.0, 0.0, 23.0]], "atoms": ["Ge1 0.00 0.00 0.00", "Cl2 -1.84 0.41 -0.94", "O3 0.46 -1.67 -0.19", "Cl -0.06 0.42 2.06", "Si 0.52 -2.56 -1.54", "O 1.34 0.84 -0.74", "O -0.66 -3.64 -1.49", "O 1.89 -3.44 -1.52", "O 0.28 -1.59 -2.84", "Si 1.31 2.18 -1.68", "O 0.23 3.17 -1.05", "H 3.44 0.61 -0.26"]}, "run_times": ["the ground state of a slab in VASP, in PBEsol and then r²SCAN and then HSE06, with its answer to a field (102 atoms): 983 s on 16 vCPUs (Intel Xeon).", "a core hole of a slab in VASP, in PBEsol and then r²SCAN and then HSE06, 3 runs (102 atoms): 433 to 1,206 s each on 16 vCPUs (AMD EPYC)."]}